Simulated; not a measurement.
{"material": "amorphous Si₃₈Ba₂₈Pb₂₂Te₁₂ oxide", "nominal_atomic_percent": {"Ba": 11.2, "O": 60.0, "Pb": 8.8, "Si": 15.2, "Te": 4.8}, "how_its_cells_were_made": "The learned potential PET-MAD-S 1.6 cooled 6 melts of about 99 atoms (starting temperature 3600 to 4300 K) at 79 to 95 K/ps, with its pressure corrected to DFT's, to 45% of their starting temperature, and then to 300 K in a few ps. VASP, in r²SCAN+rVV10 without spin, then relaxed each glass's atoms and volume at 0 K. Springs kept the hot anions from pairing. So fast a quench leaves more disorder than a real glass has, and the composition may really crystallise or unmix.", "cell": "Number 4 of 6. One cell's values scatter about the glass's.", "atoms_in_the_cell": {"Ba": 11, "O": 58, "Pb": 9, "Si": 15, "Te": 4}, "structure": {"method": "A learned potential's quench, last relaxed in r²SCAN+rVV10 by our DFT code.", "cubic_cell_side_angstrom": 11.889, "positions_angstrom": {"Ba": [[8.17, 7.92, 7.57], [1.16, 1.92, 1.83], [6.46, 10.46, 10.6], [11.73, 8.68, 6.15], [10.71, 4.73, 1.04], [2.8, 6.2, 11.62], [2.72, 10.43, 11.76], [5.2, 9.79, 3.87], [7.89, 2.41, 11.64], [11.76, 11.81, 7.7], [4.64, 0.48, 7.31]], "O": [[0.6, 4.24, 3.06], [2.39, 1.42, 4.09], [3.93, 10.66, 9.23], [8.87, 3.61, 9.49], [3.29, 6.63, 6.46], [7.9, 10.61, 3.98], [10.41, 7.4, 1.13], [2.08, 7.88, 4.55], [0.91, 8.54, 0.68], [2.69, 5.1, 9.25], [10.16, 9.48, 8.36], [0.73, 3.46, 11.46], [3.08, 8.97, 2.2], [7.42, 0.14, 0.96], [0.77, 6.0, 5.86], [2.79, 8.33, 10.14], [0.2, 6.31, 11.29], [6.61, 4.91, 2.13], [11.07, 8.52, 10.6], [7.22, 3.55, 4.3], [2.97, 4.28, 1.79], [1.5, 9.68, 7.96], [6.58, 8.01, 9.86], [3.59, 11.09, 5.2], [11.09, 7.05, 3.94], [8.7, 3.27, 2.08], [9.33, 1.02, 7.78], [7.08, 1.24, 6.25], [0.89, 11.19, 4.79], [5.35, 5.9, 10.9], [10.19, 0.92, 0.02], [9.69, 6.2, 9.28], [11.13, 0.32, 2.87], [8.35, 5.22, 11.44], [11.86, 3.96, 8.85], [11.65, 1.61, 9.79], [2.75, 5.29, 4.24], [10.29, 11.1, 5.22], [4.28, 3.19, 7.55], [8.94, 10.06, 10.84], [9.21, 8.76, 5.33], [0.94, 0.32, 11.83], [5.91, 0.65, 3.18], [11.47, 1.56, 5.3], [2.16, 2.43, 9.34], [8.95, 5.5, 3.48], [9.98, 6.19, 6.39], [11.25, 11.04, 10.15], [5.51, 8.26, 6.17], [2.1, 0.86, 6.58], [6.91, 0.18, 8.67], [4.95, 11.13, 1.05], [1.63, 6.52, 2.18], [5.03, 6.57, 8.23], [8.12, 10.77, 6.67], [5.68, 5.64, 5.79], [7.2, 5.56, 9.03], [5.48, 1.95, 0.96]], "Pb": [[4.92, 3.21, 2.79], [1.44, 2.84, 5.66], [9.94, 3.19, 7.63], [7.95, 1.22, 4.04], [9.45, 11.04, 1.24], [0.02, 6.29, 8.99], [6.67, 3.93, 6.57], [6.9, 6.55, 0.56], [9.11, 7.78, 3.08]], "Si": [[0.68, 2.99, 9.94], [2.24, 6.44, 5.28], [10.23, 9.75, 9.94], [8.6, 5.18, 9.82], [5.97, 6.57, 9.55], [11.38, 0.19, 4.43], [11.47, 0.51, 11.02], [7.89, 0.38, 7.4], [7.88, 4.31, 3.01], [2.31, 0.13, 5.11], [11.53, 7.71, 0.02], [1.98, 5.02, 2.81], [4.93, 6.83, 6.59], [8.82, 10.31, 5.25], [5.89, 0.46, 1.55]], "Te": [[3.71, 3.58, 9.29], [3.19, 9.08, 8.48], [1.4, 8.39, 2.68], [10.86, 5.47, 4.95]]}}, "density": {"method": "The volume that VASP's r²SCAN+rVV10 gave after the learned potential's quench.", "known_error": "It was 4% from the measured density (root mean square) in 45 oxide glasses and dense films.", "g_per_cm3": 5.17}, "thermal_conductivity": {"method": "Calculated by the harmonic theory of Allen and Feldman, in r²SCAN+rVV10 without spin, by our plane-wave PAW DFT code. That relaxed the cell's atoms again at its volume, to 0.003 eV/Å, and found its force constants by perturbation theory, at 500 eV and Γ. They were interpolated to 4×4×4 wavevectors, with the long-ranged forces of the Born charges. A mode's diffusivity sums its couplings to the others by the heat flux, and we gave that sum's delta function a Gaussian's standard deviation of 0.97 meV, which is four spacings of the lower half of the modes. The modes have Bose–Einstein statistics, and the structure is frozen at every temperature. Anharmonicity, the long free paths of sound waves, any electrons' heat and a film's interfaces are left out.", "known_error": "It usually reads low, and it failed its check on films. For about 55 bulk oxide glasses at room temperature, it gave a median 0.8 of the measured value, and 0.65 to 1.1 for eight in ten. About a quarter of those were measured as diffusivities, which we multiplied by our own heat capacities. For 19 oxide and nitride films the median was 0.8 too, but that range was 0.5 to 1.6, and it predicted the changes between one laboratory's films no better than assuming none. In–Zn and In–Ga–Zn oxides read 0.45 to 0.75, and no oxide of Hf or Zr could be checked. Other temperatures are nearly unchecked, and the cold values can be much lower still, as Si₃N₄'s was at 100 K.", "cautions": ["Some of these results are doubtful; see the notes after them."], "at_300_k_w_per_m_k": 0.365, "along_x_y_and_z_at_300_k_w_per_m_k": [0.363, 0.358, 0.374], "by_temperature_w_per_m_k": {"100 K": 0.25, "150 K": 0.297, "200 K": 0.327, "250 K": 0.349, "300 K": 0.365, "400 K": 0.387, "500 K": 0.401, "600 K": 0.409}, "notes_on_the_results": {"cautions": ["In this cell, some interpolated modes away from Γ are imaginary, and are left out."]}}, "dielectric_response": {"method": "Perturbation theory in r²SCAN+rVV10 by our DFT code, on a shifted 2×2×2 mesh, with the ions' part from the harmonic modes at Γ. One soft mode can dominate that part in a cell.", "known_error": "These weren't themselves checked against measurements. In 356 oxide cells both constants were a median 2% above those of a method in VASP, whose static constant erred by about 25% against measured oxides. That one was 1.6 to 1.8 times too high for five of nine films with much La or Zr, and only 0.4 to 0.6 of the four highest measured constants, those of Nb₂O₅, SrTa₂O₆, LaLuO₃ and a bismuth borate.", "electronic_dielectric_constant": 3.31, "static_dielectric_constant": 13.6, "mean_born_charges_e": {"Ba": 2.74, "O": -1.98, "Pb": 2.73, "Si": 3.15, "Te": 3.19}}, "run_times": ["r²SCAN+rVV10 relaxation, perturbation theory with a field and Allen–Feldman sums in our DFT code (97 atoms): 741 s on 16 vCPUs (AMD EPYC)."]}